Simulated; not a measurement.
{"property": "adsorption energy", "adsorbate": "tBuOH", "adsorbate_name": "tert-butanol", "adsorbate_formula": "C4H10O", "surface": "a free monolayer of MoS₂", "series": ["Adsorption of water and the alcohols, ROH, on a free monolayer of MoS₂, changing the group R"], "definition": "The energy of the slab with one adsorbate, less those of the relaxed clean slab and the free adsorbate, so that a negative one means binding. It has no zero-point, thermal or spin–orbit term.", "method": "Plane-wave PAW DFT, with a dipole correction and Gaussian smearing of 0.01 eV, extrapolated to none. r²SCAN+rVV10 relaxed the slabs at a cutoff of 570 eV with a shifted 2×2 mesh. rev-vdW-DF2, RPBE-D3, HSE06-D3 and ωB97M-V are self-consistent single points on those structures, at 510 eV (570 for ωB97M-V). D3 is the dftd3 library's, with zero damping for RPBE and Becke–Johnson damping for HSE06. The free adsorbate is in a box, at Γ, relaxed from a conformer that the learned potential OrbMol chose. The DFT code's cutoffs are the middle of a smooth edge, and its single points have its search for lower electronic states. The slab's runs have no spin, and that with the adsorbate was tested for a magnetic state.", "slab": "The sheet has the bulk crystal's lattice, and one atom is held so that it can't drift. Its cell has 32 S and 16 Mo, and one adsorbate on one side, which is 0.72 per nm².", "search": "The learned potential PET-MAD with D3 and another learned potential proposed poses from 240 starts and 48 further moves. DFT took a few steps in 10 trials, and went on to relax 4. The search was for the whole molecule, and didn't look for its reactions, whose products may lie much lower. Starts were put in contact, so a barrier may lie between the gas and a structure here.", "known_errors": "Against 9 measured energies of hydrocarbons, N₂ and CO on graphite or graphene, r²SCAN+rVV10 passed our check. It missed them by 0.01 eV on average (3% of their mean), and changes between like cases by 0.02 eV (7%). The other methods' errors in the energies were 6% in rev-vdW-DF2 and 6% in RPBE-D3. No other layered crystal was checked, so this case counts as unchecked. In 76 adsorptions of molecules on silicon and, less often, its oxide and nitride, mostly weak ones, the mean differences from our values corrected to CCSD(T) were 8% (0.05 eV) for r²SCAN+rVV10, 10% for rev-vdW-DF2, 12% for ωB97M-V, 15% for RPBE-D3 and 17% for HSE06-D3. In 70 random cases, two searches that were at least as thorough as this one differed by over 0.05 eV in five (by up to 1.2 eV, or about 50%), and in a sixth only one of them found a minimum with the molecule whole. So a lower structure is missed in a few per cent or more. In 25 cases, 1.3 to 2 times the area moved the energy by 0.02 eV on average (1%), and 0.19 at most. In 27 cases on nine crystalline faces, a slab half as thick again moved it by 0.01 eV on average (1%) and 0.08 at most, but on rutile TiO₂(110) the thickness moved it by up to 0.3 eV (12%).", "adsorption_energy_eV": {"r²SCAN+rVV10": -0.34, "rev-vdW-DF2": -0.33, "RPBE-D3": -0.34, "HSE06-D3": -0.43, "ωB97M-V": -0.4}, "agreement": "The 5 functionals agree on the sign. They span 0.10 eV, or 29% of r²SCAN+rVV10's value.", "in_r²SCAN+rVV10": {"geometry": {"about": "A bond here is a distance within 0.4 Å of the sum of two covalent radii, or 0.3 Å with H.", "binding": "No atom of it is within bonding distance of the surface, and it has no ordinary hydrogen bond.", "pair_that_comes_nearest_to_a_bond_ang": {"adsorbate H to surface S": 2.87}, "height_of_its_lowest_O_over_the_outermost_S_ang": 2.7, "largest_move_in_the_slab_but_for_H_ang": {"S": 0.01}, "shortest_distance_to_its_periodic_images_ang": 8.41}, "parts_of_the_energy_eV": {"straining_the_slab": 0.0, "straining_the_adsorbate": 0.0, "joining_the_two_in_those_shapes": -0.34}, "rVV10's_term_within_the_whole_eV": -0.25, "bader_charges_e": {"net_on_the_adsorbate's_atoms": 0.0}, "dipole_of_the_free_adsorbate_debye": 1.57, "shift_of_the_vacuum_level_on_adsorption_eV": -0.35, "other_relaxed_structures": [{"binding": "No atom of it is within bonding distance of the surface. It donates 1 hydrogen bond.", "energy_from_the_same_zero_eV": -0.31}], "structure": {"about": "In Å, from the slab's nearest atom, with z along the outward normal.", "cell_ang": [[12.693, 0.0, 0.0], [-6.346, 10.992, 0.0], [0.0, 0.0, 24.0]], "adsorbate": ["C -2.36 1.73 3.58", "C -0.97 2.32 3.76", "C -0.37 1.91 5.11", "C -0.98 3.83 3.61", "O -0.11 1.84 2.71", "H -3.04 2.08 4.37", "H -2.34 0.64 3.63", "H -2.78 2.02 2.62", "H -0.33 0.82 5.19", "H 0.64 2.31 5.21", "H -0.98 2.29 5.93", "H 0.03 4.22 3.66", "H -1.41 4.11 2.64", "H -1.58 4.29 4.40", "H -0.11 0.88 2.73"], "nearest_atoms_of_the_slab": ["S 0.00 0.00 0.00", "S -1.59 2.75 -0.01", "S 0.00 5.50 0.00", "S 1.59 2.75 0.00", "S -3.17 0.00 0.00", "S -4.76 2.75 0.00", "S -3.17 5.50 0.00", "S 3.17 0.00 0.01", "Mo 0.00 3.67 -1.55", "Mo -1.59 0.92 -1.55"]}}, "orbital_levels_from_the_vacuum_eV": {"about": "A thin slab's edges differ from a thick crystal's, and may be those of either face. An empty level within 1.2 eV of the vacuum is left out.", "r²SCAN+rVV10": {"clean_slab_over_the_whole_zone": {"highest_filled": -6.16, "lowest_empty": -4.4}, "free_adsorbate": {"highest_filled": -6.47}, "clean_slab_on_the_mesh": {"highest_filled": -6.19, "lowest_empty": -4.34}, "with_the_adsorbate_on_the_mesh": {"highest_filled": -5.82, "lowest_empty": -3.98, "shares_of_those_on_the_adsorbate": [0.02, 0.0]}}, "HSE06": {"clean_slab_over_the_whole_zone": {"highest_filled": -6.38, "lowest_empty": -4.23}, "free_adsorbate": {"highest_filled": -7.39}, "clean_slab_on_the_mesh": {"highest_filled": -6.44, "lowest_empty": -4.16}, "with_the_adsorbate_on_the_mesh": {"highest_filled": -6.1, "lowest_empty": -3.83, "shares_of_those_on_the_adsorbate": [0.0, 0.0]}}}, "runs_below": "They are those on the slab with its adsorbate, and any that ran out of memory. The references' had like inputs, and are left out with their warnings. The first steps were stopped after six on purpose, which the DFT code can call a failure.", "run_times": ["relaxations with a learned potential, and not DFT (63 atoms): 18 s on one shared H100.", "search for poses with the learned potential PET-MAD-S 1.6.0 and D3 (63 atoms): 433 s on 16 vCPUs (Intel Xeon).", "r²SCAN+rVV10 first steps from several poses in the DFT code, 3 runs (63 atoms): 417 to 1,556 s each on 8 vCPUs (Intel Xeon).", "r²SCAN+rVV10 relaxation, 4 runs (63 atoms): 51 to 139 s each on 8 vCPUs (AMD EPYC, Intel Xeon).", "r²SCAN+rVV10 single point, 3 runs (63 atoms): 518 to 928 s each on 8 vCPUs (AMD EPYC, Intel Xeon).", "rev-vdW-DF2 and RPBE single points (63 atoms): 48 s on 8 vCPUs (AMD EPYC).", "HSE06 single point (63 atoms): 796 s on 8 vCPUs (AMD EPYC).", "run in the DFT code that needed more memory: 1,036 s on 8 vCPUs (AMD EPYC).", "ωB97M-V single point (63 atoms): 1,691 s on 16 vCPUs (AMD EPYC)."]}